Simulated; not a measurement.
{"formula": "CaO", "space_group": "Fm-3m", "property": "large polarons", "method": {"name": "r²SCAN, by Fröhlich's model and Feynman's solution of it, from the band masses, the Born charges and the vibrations at Γ", "program": "dft", "known_error": "In our tests on six simple semiconductors and halides, the electrons' coupling lay within 20% of the value that follows from measurements in five (listed by Devreese, arXiv:cond-mat/0004497) and was half of it in CuCl (whose measured phonon we took from memory), and holes, edges of d or f bands and compounds of Pb, Bi or Po weren't tested."}, "notes": ["Masses are in electron masses, at the polar phonons' energy from each band edge, and α is the Fröhlich coupling. The model leaves out short-range forces, which can trap a carrier whatever its α.", "The remaining notes are on the crystal's structure and ground state.", "The gap in r²SCAN is typically 20 to 30% too narrow, by our tests."], "values": {"electron_frohlich_coupling": 2.31, "electron_polaron_binding_meV": 167, "electron_polaron_mass_m_e": 0.94, "hole_frohlich_coupling": 3.44, "hole_polaron_binding_meV": 253, "hole_polaron_mass_m_e": 3.2, "mean_longitudinal_polar_phonon_meV": 70}, "structure": {"cell": {"a": 4.795}, "sites": [["Ca", "4a", 0, 0, 0], ["O", "4b", 0.5, 0.5, 0.5]], "relaxed_in": "r²SCAN", "starting_structure": "a measured one from the Crystallography Open Database"}, "ground_state": {"method": "r²SCAN", "program": "dft", "energy_above_hull_meV_per_atom": 0, "magnetic_order": "none"}, "notes_on_the_results": {"notes": ["ε∞ is 3.52 and ε₀ is 14.0, and 1/ε∞ − 1/ε₀, as a mean over directions, is 0.213. The longitudinal polar modes that screen most lie at about 70 meV.", "Electrons, at X: the conductivity mass is 0.57, and α uses ⟨√m⟩² = 0.61. Summed over the polar modes, α is 2.31, and with a mean phonon of 70 meV the length √(ħ/2mω) is 9.4 Å. The polaron is bound by 167 meV, and its mass is 0.94. By direction and band, the masses run from about 0.44 to 1.4 or more, so one mass stands for them only roughly.", "Holes, at Γ: the conductivity mass is 1.4, and α uses ⟨√m⟩² = 1.3, over 3 bands. Summed over the polar modes, α is 3.44, and with a mean phonon of 70 meV the length √(ħ/2mω) is 6.3 Å. The polaron is bound by 253 meV, and its mass is 3.2. The bands' mixing, which is left out, would make the polaron heavier. By direction and band, the masses run from about 0.38 to 3.2 or more, so one mass stands for them only roughly."]}, "run_times": {"this_property": ["r²SCAN DFPT Γ-point phonons, permittivity and Born charges with their ground state (2 atoms, 7×7×7 k-mesh, 8×8×8 k-mesh for the field's response in a reduced basis): 13 s on 4 vCPUs (Intel Xeon).", "r²SCAN single point with band energies, 2 runs (2 atoms, 7×7×7 k-mesh): 1 s (bands at 56 k-points) and 1 s (bands at 49 k-points) on 4 vCPUs (AMD EPYC).", "Together these used 60 vCPU-seconds."]}}